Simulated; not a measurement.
{"formula": "HfVGe", "space_group": "I4/mmm", "property": "Bader charges", "method": {"name": "r²SCAN, with Bader's analysis of the density", "program": "our DFT code", "known_error": "In our tests on over 100 crystals, our DFT code's and VASP's mean charges of an element differed by 0.01 e in the median, and by about 0.3 e at most, in perchlorates, where our DFT code's match a calculation with all the electrons."}, "notes": ["A Bader charge is not an oxidation state: in a salt it's usually smaller, and in an alloy it also counts how the atoms share the space.", "Our own script averages the atoms' charges, and gives any maximum of the density on a bond between two like atoms of a non-metal or metalloid to those atoms.", "Electrons between the atoms, as in an electride, count as an atom's unless the density has a maximum there.", "The values leave out spin–orbit coupling."], "caution": "The crystal's structure or ground state is in some doubt; see the notes after the results.", "structure": {"cell": {"a": 3.724, "c": 14.387}, "sites": [["Hf", "4e", 0, 0, 0.1769], ["V", "4c", 0, 0.5, 0], ["Ge", "4e", 0, 0, 0.3709]], "relaxed_in": "r²SCAN", "starting_structure": "a calculated one from the Materials Project"}, "values": {"mean_charges_e": {"Hf": 1.36, "V": 0.49, "Ge": -1.85}, "mean_basin_volumes_Å3": {"Hf": 15.3, "V": 12.7, "Ge": 21.9}}, "ground_state": {"method": "r²SCAN", "program": "our DFT code", "energy_above_hull_meV_per_atom": 0, "magnetic_order": "antiferromagnetic"}, "notes_on_the_results": {"notes": ["The remaining notes are on the crystal's structure and ground state.", "Only some starts reach its moments, and DFT often gives such a metal moments that the real one lacks, so this one's may not be real."]}, "run_times": {"this_property": ["Our DFT code, r²SCAN single point with Bader charges (12 atoms, 512 k-points, spin-polarised): 32 s on 16 vCPUs (AMD EPYC)."]}}